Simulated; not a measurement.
{"formula": "(H3O)Al(H5O2)F5·2H2O", "space_group": "Pc", "property": "piezoelectric response", "method": {"name": "r²SCAN+rVV10, from the Berry phases and stresses of strained cells, the Born charges and the vibrations at Γ, at 0 K, with the response to a field in r²SCAN", "program": "dft", "known_error": "In our tests of r²SCAN on three crystals like wurtzite, d₃₃ was 2 to 20% from the measured one, and a soft crystal's coefficients, or those whose electrons' and atoms' parts largely cancel, can be much further off."}, "notes": ["The H nuclei's zero-point motion is left out, and can change the response greatly where a hydrogen bond is short or a group of atoms turns easily.", "The coefficients are the independent ones of one domain, in Voigt's notation, with x along a and y in the plane of a and b. e is for a held strain, and d for a free crystal. Both change sign in the inverted crystal.", "The remaining notes are on the crystal's structure and ground state.", "The gap in r²SCAN+rVV10 is typically 20 to 30% too narrow, by our tests."], "caution": "Some of these results are doubtful; see the notes after them.", "values": {"largest_longitudinal_e_C_per_m2": 0.35, "largest_longitudinal_d_pC_per_N": null, "largest_shear_d_pC_per_N": null, "size_of_hydrostatic_d_pC_per_N": 5.5, "largest_longitudinal_g_mV_m_per_N": 141, "largest_thickness_coupling_k2_percent": 2.4, "largest_shear_thickness_coupling_k2_percent": 1.9, "largest_clamped_film_e31f_C_per_m2": 0.19, "largest_harvesting_figure_GPa": 0.44, "e_C_per_m2": {"e11": 0.1, "e12": 0.05, "e13": 0.07, "e15": 0.02, "e24": 0.03, "e26": 0.06, "e31": -0.01, "e32": 0.03, "e33": 0.35, "e35": -0.03}, "d_pC_per_N": null, "elastic_constants_GPa": {"C11": 71.4, "C12": 18.5, "C13": 17.9, "C22": 81.4, "C23": 22.1, "C33": 62.1, "C44": 13.3, "C55": 10.6, "C66": 16.7, "C15": 9.8, "C25": -3.2, "C35": -13.2, "C46": -4.3}}, "structure": {"cell": {"a": 7.798, "b": 3.635, "c": 13.51, "beta": 108.46}, "sites": [["Al", "2a", -0.0009, 0.017, 0.0008], ["O", "2a", 0.1544, 0.3878, 0.7855], ["O", "2a", 0.4704, 0.3087, 0.1751], ["O", "2a", 0.5001, 0.3542, 0.4966], ["O", "2a", 0.5375, 0.3173, 0.8339], ["O", "2a", 0.8506, 0.3864, 0.216], ["H", "2a", 0.1671, 0.2188, 0.7307], ["H", "2a", 0.1678, 0.2412, 0.8497], ["H", "2a", 0.3463, 0.2109, 0.1543], ["H", "2a", 0.3911, 0.2003, 0.4792], ["H", "2a", 0.4849, 0.4365, 0.1142], ["H", "2a", 0.5065, 0.4831, 0.7632], ["H", "2a", 0.5217, 0.4548, 0.8956], ["H", "2a", 0.606, 0.1915, 0.519], ["H", "2a", 0.6623, 0.2133, 0.8515], ["H", "2a", 0.8336, 0.2431, 0.1509], ["H", "2a", 0.8326, 0.2178, 0.2692], ["H", "2a", 1.003, 0.4964, 0.251], ["F", "2a", 0.1501, 0.0231, 0.1316], ["F", "2a", 0.1887, 0.0199, 0.952], ["F", "2a", 0.8067, 0.0243, 0.0477], ["F", "2a", 0.8437, 0.0244, 0.8693], ["F", "2a", 0.9975, 0.4809, 0.4997]], "relaxed_in": "r²SCAN+rVV10", "starting_structure": "a calculated one from the Materials Project"}, "ground_state": {"method": "r²SCAN+rVV10", "program": "dft", "energy_above_hull_meV_per_atom": 0, "magnetic_order": "none"}, "notes_on_the_results": {"notes": ["The longitudinal e is largest in size along (x, y, z) = (0.01, 0.00, 1.00), at +0.35 C/m². Of that, +0.01 comes from the electrons with the atoms held, and +0.34 from the atoms' shifts, to which the vibration at 244 cm⁻¹ (66% O and 25% F, by kinetic energy) gives +0.23.", "A plate's most nearly longitudinal thickness vibration has a coupling k² of up to 2.4%, with the plate's normal along (x, y, z) = (0.35, 0.00, 0.94). Along it, the static permittivity with the cell held is 10.0, and the stiffness against stretching is 44 GPa. A shear thickness vibration's k² is up to 1.9%, with the normal along (x, y, z) = (0.68, 0.00, 0.73). Its motion is along (x, y, z) = (−0.39, 0.00, 0.92), with an e of 0.18 C/m² in size and a stiffness at zero field of 20.4 GPa. The static permittivity along that normal is 9.8.", "In a film that its substrate holds in the plane, the transverse coefficient e₃₁,f, which is the charge on its faces for a stretch in the plane, is up to 0.19 C/m² in size, with the film's normal along (x, y, z) = (−0.03, 0.00, 1.00). With that normal, e₃₁,f is −0.19 C/m² for a stretch along (x, y, z) = (1.00, 0.00, 0.03), against −0.10 for one across that. Of the −0.19, 0.00 comes from the electrons with the atoms held, and −0.19 from the atoms' shifts, to which the vibration at 244 cm⁻¹ (66% O and 25% F, by kinetic energy) gives −0.17. The harvesting figure e₃₁,f²/ε is up to 0.44 GPa, with the normal along (x, y, z) = (−0.04, 0.00, 1.00), where the film's relative permittivity is 9.5.", "The strain coefficients d are too unsure to count one by one, since together they would change by more than a quarter with C₁₁, C₂₂, … C₆₆ each 1 GPa stiffer and the vibrations stiffer by their likely error. Most of that change comes from the vibrations, the lowest of which is at 44 cm⁻¹. So stiffened, the largest longitudinal d would be 9.4 pC/N and the largest shear coefficient would be 12.3 pC/N. A plate's largest voltage coefficient g is less sensitive, and is 141 mV m/N in size, with the field along (x, y, z) = (0.32, 0.00, 0.95). The hydrostatic coefficient, which is the polarisation that an equal pressure on all sides gives, is less sensitive, and is 5.5 pC/N in size.", "Without the outer atoms of its molecular groups or complex anions, the crystal is within 0.2 Å of having an inversion centre. So the effect rests on the orientation that those have here.", "Those oversensitive figures came out as follows: the largest longitudinal d 12.9 pC/N and the largest shear coefficient 17.9 pC/N.", "The lowest vibration at Γ, at 44 cm⁻¹, is too near zero to tell whether the crystal would distort."]}, "run_times": {"this_property": ["r²SCAN+rVV10 finite-difference Γ-point phonons with their ground state (46 atoms, 24 k-points): 13 min on 16 vCPUs (Intel Xeon).", "r²SCAN DFPT permittivity and Born charges with their ground state (46 atoms, 24 k-points, further k-points of its own for the field's response): 28 s on 16 vCPUs (Intel Xeon).", "r²SCAN+rVV10 single point with Berry-phase polarisation, 9 runs (46 atoms, 56 k-points): 7 to 19 s each on 16 vCPUs, summing to 93 s.", "Together these used 4.1 vCPU-hours."]}}